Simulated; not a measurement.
{"formula": "ZrRhAu2", "space_group": "I4/mmm", "property": "optical response and colour of a metal", "method": {"name": "r²SCAN", "program": "dft", "known_error": "In our tests on 21 metals, its reflectance near 633 nm missed the measured one by 4 percentage points in the median, but by 19 to 28 in copper, TiN and AuAl₂, and in an earlier test by 38 in VN."}, "notes": ["The spectrum is that of independent particles, without local fields or spin–orbit coupling. The free electrons' damping isn't calculated, but taken as 0.1 eV. The transitions between bands are smeared by 0.1 eV, and their lifetimes, which would smooth peaks and dips, are left out.", "A reflectance is a flat surface's at normal incidence, and the colour is that of its mirror reflection in daylight. They and ε are means over polarisations. The film is free-standing and has that mean ε, and the sunlight is AM1.5G. The sphere is far smaller than the wavelength, and a value for a range is a mean over photon energy.", "r²SCAN puts the filled d bands of Au too high, so any transitions from them begin too low, in a true metal by some tenths of an eV.", "The lowest plasmon is taken as the first energy at which ε₁ rises through zero with an ε₂ under 2, or under 5 if that zero is sharp. The strongest peak of energy loss can lie far higher. Over 8 eV ε₁ often grazes zero, so the plasmon can be many eV wide, and another zero could have counted. Its energy hasn't been tested against measurement."], "values": {"unscreened_plasma_energy_of_free_electrons_eV": 4.3, "least_unscreened_plasma_energy_over_polarisations_eV": 3.58, "polarisation_of_plasmon_and_onset": "across c", "lowest_plasmon_eV": 11.05, "interband_onset_eV": null, "reflectance_percent": {"450 nm": 56, "550 nm": 54, "633 nm": 53, "650 nm": 53}, "permittivity_at_633_nm": {"ε1": 22, "ε2": 25}, "interband_ε2": {"0.5 eV": 5.5, "0.75 eV": 5.7, "1 eV": 8.3, "1.25 eV": 10, "1.5 eV": 12, "2 eV": 26, "3 eV": 39, "5 eV": 8.0}, "colour_CIELAB": {"L*": 79, "a*": 0, "b*": -3, "C*": 3}, "sunlight_absorbed_by_an_opaque_piece_percent": 49, "daylight_through_a_10_nm_film_percent": 14, "width_of_hyperbolic_range_eV": 0.0, "absorption_of_a_small_sphere_in_water_um2_per_um3": {"400 to 700 nm": 6.1, "700 to 1350 nm": 2.8}, "mean_interband_ε2_from_800_to_2500_nm": 8.5}, "structure": {"cell": {"a": 3.903, "c": 8.92}, "sites": [["Zr", "2a", 0, 0, 0], ["Rh", "2b", 0, 0, 0.5], ["Au", "4d", 0, 0.5, 0.25]], "relaxed_in": "r²SCAN", "starting_structure": "a calculated one from the Alexandria database"}, "ground_state": {"method": "r²SCAN", "program": "dft", "energy_above_hull_meV_per_atom": 5, "magnetic_order": "none"}, "notes_on_the_results": {"notes": ["The free electrons' plasma energy is 4.30 eV (4.6 across c and 3.6 along c). The plasmon is given for light polarised across c, where the crystal conducts best. That polarisation's ε₁ first rises through zero at 0.83 eV, but with an ε₂ of 11 that is too damped to count as a plasmon. The lowest zero that is sharp, or has little loss, is the plasmon at 11.05 eV.", "Up to 8 eV, the mean ε₂ of the transitions between bands has a local peak of 39 at 3.0 eV. For light polarised across c, the ε₂ of the transitions between bands is already over 1 at 0.3 eV, the lowest energy that is looked at, so no onset is given. A clear window, in which it stays under 1 just above the plasmon, is looked for only where the plasmon lies under 5 eV.", "At 633 nm, depending on the polarisation, it reflects 56% across c and 48% along c, a contrast of 8 points.", "Between 0.5 and 5 eV, a small sphere of it in water absorbs with its most prominent peak at 0.78 eV, where its cross-section for each volume is 6.4 μm² per μm³ and ε is −4.1 + 12i for the polarisation that absorbs most. By 5 eV that cross-section has risen further, to 66. The sphere's plasmon needs ε₁ near −3.5 and a small ε₂.", "From 7.50 eV to 7.91 eV, ε₁ is negative for one polarisation and positive for another, and that is the widest of several such stretches. But to count as hyperbolic it has to be larger in size than ε₂ in both, and no such range is 0.05 eV wide. Within that stretch it comes nearest at 7.80 eV, where ε is −1.5 + 3.9i across c and 0.37 + 5.1i along c."]}, "run_times": {"this_property": ["r²SCAN single point with independent-particle optics (4 atoms, 864 k-points, 65 bands, k·p interpolation between the k-points): 51 s on 4 vCPUs (Intel Xeon)."]}}